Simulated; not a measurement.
{"material": "amorphous Si₀.₆La₀.₄O₁.₈ on Si", "family": "amorphous insulators on silicon, germanium and other cubic channels", "design": {"channel": "Si", "host": "Si", "guest": "La", "share": 0.4, "nitrogen": 0}, "what": "one periodic stack of amorphous Si₀.₆La₀.₄O₁.₈ and Si(001), with two interfaces", "formula": "La16O88Si112", "method": "A stack is periodic, with two abrupt interfaces on Si(001), and has no native oxide, interlayer, hydrogen or fixed charge. The insulator has just enough extra anions to take the electrons of the faces' cut bonds. The insulator was melted and quenched between the faces by the learned potential PET-MAD, with every mass set to 25 u, under restraints that keep the channel whole, its back bonds free of anions, the anions apart and the film unpolarised. Then r²SCAN relaxed it for up to about eight steps at one k-point, with the channel's inner planes held, and lined up the two sides by the potentials at their atoms. The insulator's edges are medians over 6 cells of the glass alone, which PET-MAD quenched and r²SCAN relaxed. They are from PBE0 with 1/ε∞ of exact exchange, in one snapshot of PET-MAD's zero-point and 300 K vibrations. The channel's edges are HSE06's at r²SCAN's lattice, with the valence edge raised as spin–orbit coupling raises r²SCAN's. The code is our DFT code, but for the channel's lattice and spin–orbit shift and the glass's ε∞, which are VASP's.", "check_against_measurements": {"summary": "This method failed its check, against internal photoemission from one group on 12 channels and photoemission from seven groups on silicon. Between channels, a change in the insulator's conduction edge over the channel's valence edge was 0.68 eV off (root mean square), where 0.5 was allowed and predicting no change gives 0.70. A change of insulator was 0.69 eV off for electrons, against 0.64, and 0.87 for holes, against 0.92. Without silica, both were about twice as far off as predicting no change. Against internal photoemission, the conduction edges of insulators other than silica lay 0.5 eV too low on silicon, on average, and 0.5 eV too high on germanium. Barriers for holes were 0.7 eV too high on average, and Al₂O₃'s and HfO₂'s on silicon 0.9 to 2.3 eV too high. Nine of the alloy channels weren't compared, SiGe among them. The channel's gap, which the barrier for electrons subtracts, is unchecked, as are the density, the permittivity and the bonds.", "properties": {}}, "caveats": ["The potential feels no long-range field, and it sets where the ions near the interface end up, and so the interface's dipole. Melting eight pairs again in r²SCAN moved their mean barriers by up to 0.7 eV, and the standard errors leave that out.", "A stack has a gap if r²SCAN gives it over 0.3 eV at its one k-point. The others are averaged in, and the mean is unsound if they are the majority.", "By our own rule, a cell is partly crystallised if its cations' strongest Bragg peak is over half a perfect crystal's. Glassy ones have 0.15 to 0.4 of it, and some lie between.", "The hybrid's gaps of these glasses can miss those of real films by about 2 eV either way. Silica's is 9.9 eV against a measured 8.9 (Afanas'ev and Stesmans, 2000)."], "against_photoemission": "This very pair wasn't compared. In the check's Si₀.₆Hf₀.₄O₂ on Si, the insulator's conduction edge over the channel's valence edge is 0.28 eV above one group's measured value, and the barrier for holes is 1.22 eV above one group's measured value. In the check's SiO₂ on Si, the insulator's conduction edge over the channel's valence edge is 0.11 eV below the median of 3 series of measurements (whose values span 0.2 eV), and the barrier for holes is 1.13 eV above the median of 5 series of measurements (whose values span 0.5 eV). This design may miss by another amount.", "this_stack": {"electron_barrier_ev": 2.193, "hole_barrier_ev": 4.044, "r2scan_gap_at_one_k_point_ev": 1.133}, "mean_of_all_stacks": {"electron_barrier_ev": 2.479, "hole_barrier_ev": 3.758, "percent_with_a_gap": 90.0}, "partly_crystallised": false, "strongest_bragg_peak_of_the_cations": 0.215, "mean_atom_of_the_channel_faces": {"bonds_to_insulator_anions": 2.062, "bonds_to_insulator_cations": 0.0, "bonds_along_the_face": 0.0, "share_with_under_four_bonds": 0.0}, "largest_force_left_ev_angstrom": 0.121, "quench_ps": 13.8, "structure_from_learned_potential": {"lattice_angstrom": [[10.88, 0.0, 0.0], [0.0, 10.88, 0.0], [0.0, 0.0, 31.2]], "sites_fractional": [["Si", 0.9788, 0.989, 0.4441], ["Si", 0.2749, 0.2908, 0.4338], ["Si", 0.0349, 0.5202, 0.4347], ["Si", 0.246, 0.726, 0.4353], ["Si", 0.5225, 0.0388, 0.4376], ["Si", 0.7391, 0.2391, 0.4408], ["Si", 0.4906, 0.4987, 0.4321], ["Si", 0.773, 0.7829, 0.4346], ["Si", 0.1293, 0.3806, 0.3885], ["Si", 0.3792, 0.1375, 0.3936], ["Si", 0.1297, 0.8822, 0.3996], ["Si", 0.3803, 0.6305, 0.3871], ["Si", 0.6345, 0.3788, 0.3944], ["Si", 0.8771, 0.1278, 0.3959], ["Si", 0.627, 0.8894, 0.3934], ["Si", 0.8823, 0.6313, 0.3948], ["Si", 0.9998, 0.2497, 0.3496], ["Si", 0.2521, 0.0036, 0.352], ["Si", 0.0071, 0.7577, 0.3509], ["Si", 0.2539, 0.504, 0.3458], ["Si", 0.5057, 0.2567, 0.349], ["Si", 0.755, 0.0063, 0.349], ["Si", 0.5075, 0.7594, 0.3483], ["Si", 0.7562, 0.5049, 0.3503], ["Si", 0.125, 0.125, 0.3051], ["Si", 0.375, 0.375, 0.3051], ["Si", 0.125, 0.625, 0.3051], ["Si", 0.375, 0.875, 0.3051], ["Si", 0.625, 0.125, 0.3051], ["Si", 0.875, 0.375, 0.3051], ["Si", 0.625, 0.625, 0.3051], ["Si", 0.875, 0.875, 0.3051], ["Si", 0.0, 0.0, 0.2615], ["Si", 0.25, 0.25, 0.2615], ["Si", 0.0, 0.5, 0.2615], ["Si", 0.25, 0.75, 0.2615], ["Si", 0.5, 0.0, 0.2615], ["Si", 0.75, 0.25, 0.2615], ["Si", 0.5, 0.5, 0.2615], ["Si", 0.75, 0.75, 0.2615], ["Si", 0.125, 0.375, 0.2179], ["Si", 0.375, 0.125, 0.2179], ["Si", 0.125, 0.875, 0.2179], ["Si", 0.375, 0.625, 0.2179], ["Si", 0.625, 0.375, 0.2179], ["Si", 0.875, 0.125, 0.2179], ["Si", 0.625, 0.875, 0.2179], ["Si", 0.875, 0.625, 0.2179], ["Si", 0.0, 0.25, 0.1744], ["Si", 0.25, 0.0, 0.1744], ["Si", 0.0, 0.75, 0.1744], ["Si", 0.25, 0.5, 0.1744], ["Si", 0.5, 0.25, 0.1744], ["Si", 0.75, 0.0, 0.1744], ["Si", 0.5, 0.75, 0.1744], ["Si", 0.75, 0.5, 0.1744], ["Si", 0.125, 0.125, 0.1308], ["Si", 0.375, 0.375, 0.1308], ["Si", 0.125, 0.625, 0.1308], ["Si", 0.375, 0.875, 0.1308], ["Si", 0.625, 0.125, 0.1308], ["Si", 0.875, 0.375, 0.1308], ["Si", 0.625, 0.625, 0.1308], ["Si", 0.875, 0.875, 0.1308], ["Si", 0.0062, 0.9936, 0.0873], ["Si", 0.2557, 0.2431, 0.0888], ["Si", 0.0036, 0.4983, 0.0841], ["Si", 0.2517, 0.7483, 0.0866], ["Si", 0.5047, 0.9966, 0.0871], ["Si", 0.7522, 0.248, 0.0857], ["Si", 0.5012, 0.498, 0.0872], ["Si", 0.7622, 0.7403, 0.0882], ["Si", 0.1334, 0.3645, 0.0447], ["Si", 0.3757, 0.117, 0.0439], ["Si", 0.1177, 0.8585, 0.0435], ["Si", 0.3776, 0.6217, 0.0425], ["Si", 0.6207, 0.3696, 0.0426], ["Si", 0.8845, 0.1227, 0.0436], ["Si", 0.6395, 0.8676, 0.0482], ["Si", 0.8814, 0.6244, 0.0374], ["Si", 0.0392, 0.2147, 0.0014], ["Si", 0.2314, 0.0001, 0.0043], ["Si", 0.9245, 0.7401, 0.9719], ["Si", 0.2744, 0.4677, 0.002], ["Si", 0.4752, 0.2619, 0.9998], ["Si", 0.7821, 0.9715, 0.0051], ["Si", 0.5342, 0.7278, 0.0056], ["Si", 0.7263, 0.5141, 0.001], ["O", 0.6164, 0.0531, 0.8908], ["Si", 0.014, 0.2714, 0.9033], ["O", 0.005, 0.3086, 0.688], ["Si", 0.055, 0.623, 0.5729], ["Si", 0.6351, 0.0382, 0.748], ["La", 0.9224, 0.8863, 0.5598], ["La", 0.6912, 0.1736, 0.6482], ["O", 0.1464, 0.7793, 0.7314], ["O", 0.0321, 0.5663, 0.7132], ["O", 0.8794, 0.8771, 0.4531], ["Si", 0.3077, 0.4207, 0.7742], ["O", 0.7859, 0.2383, 0.7166], ["O", 0.5624, 0.8767, 0.6342], ["O", 0.735, 0.7385, 0.692], ["O", 0.4015, 0.3165, 0.7587], ["La", 0.1173, 0.425, 0.6424], ["La", 0.5151, 0.7902, 0.5106], ["Si", 0.0432, 0.4742, 0.7554], ["O", 0.4028, 0.7856, 0.8006], ["O", 0.1374, 0.1078, 0.9876], ["O", 0.7833, 0.4519, 0.9574], ["O", 0.066, 0.0004, 0.8122], ["O", 0.5324, 0.1948, 0.9569], ["Si", 0.9258, 0.2654, 0.728], ["O", 0.4587, 0.9881, 0.4807], ["O", 0.2316, 0.1408, 0.5609], ["O", 0.3616, 0.9342, 0.6827], ["O", 0.502, 0.8128, 0.9623], ["O", 0.3302, 0.8965, 0.6013], ["O", 0.91, 0.3722, 0.8892], ["Si", 0.5657, 0.3951, 0.5734], ["O", 0.3501, 0.1894, 0.8614], ["O", 0.4217, 0.8768, 0.8882], ["La", 0.3644, 0.6244, 0.8458], ["La", 0.0272, 0.2593, 0.5128], ["O", 0.1575, 0.2142, 0.8104], ["O", 0.9901, 0.4577, 0.479], ["O", 0.0623, 0.7278, 0.9491], ["O", 0.0003, 0.0436, 0.4922], ["O", 0.525, 0.562, 0.4775], ["O", 0.3764, 0.3679, 0.9836], ["Si", 0.4303, 0.9503, 0.6367], ["Si", 0.5449, 0.8109, 0.7883], ["O", 0.7534, 0.9544, 0.7344], ["La", 0.4374, 0.1392, 0.5473], ["O", 0.0444, 0.2596, 0.5896], ["O", 0.5554, 0.4963, 0.8161], ["O", 0.378, 0.3998, 0.4452], ["Si", 0.9846, 0.0117, 0.8542], ["Si", 0.4798, 0.4553, 0.6633], ["La", 0.7899, 0.541, 0.5033], ["O", 0.2968, 0.95, 0.9596], ["O", 0.7551, 0.226, 0.9271], ["O", 1.0, 0.2657, 0.954], ["O", 0.3222, 0.7424, 0.4791], ["O", 0.9267, 0.8917, 0.678], ["O", 0.9829, 0.1346, 0.881], ["O", 0.6099, 0.2583, 0.5873], ["O", 0.4561, 0.0955, 0.628], ["Si", 0.1125, 0.1106, 0.7769], ["Si", 0.2865, 0.7503, 0.5973], ["O", 0.5812, 0.7084, 0.7531], ["O", 0.7624, 0.0037, 0.6048], ["Si", 0.7766, 0.3683, 0.9151], ["O", 0.9333, 0.3794, 0.7647], ["O", 0.8404, 0.7045, 0.93], ["O", 0.7233, 0.7955, 0.5684], ["Si", 0.6542, 0.9066, 0.5925], ["O", 0.805, 0.2966, 0.4823], ["La", 0.3561, 0.7226, 0.7156], ["Si", 0.637, 0.5373, 0.8563], ["Si", 0.3758, 0.8469, 0.9355], ["La", 0.6295, 0.3462, 0.7595], ["O", 0.1414, 0.5075, 0.5578], ["O", 0.6421, 0.1282, 0.7893], ["O", 0.5288, 0.5862, 0.6872], ["O", 0.4483, 0.367, 0.5419], ["O", 0.1943, 0.5196, 0.9609], ["O", 0.6285, 0.1396, 0.4534], ["Si", 0.6468, 0.1261, 0.934], ["Si", 0.6538, 0.6319, 0.7151], ["O", 0.8874, 0.8825, 0.983], ["O", 0.9853, 0.1469, 0.7534], ["O", 0.7102, 0.7316, 0.4779], ["O", 0.2865, 0.4075, 0.8273], ["O", 0.7633, 0.6131, 0.8478], ["O", 0.5111, 0.4743, 0.6137], ["La", 0.366, 0.1879, 0.6953], ["O", 0.1713, 0.4003, 0.7527], ["O", 0.3385, 0.5633, 0.769], ["O", 0.5551, 0.3393, 0.6829], ["O", 0.6293, 0.8442, 0.8283], ["O", 0.6285, 0.6232, 0.9857], ["O", 0.3043, 0.7161, 0.9349], ["O", 0.676, 0.4742, 0.5541], ["O", 0.5747, 0.1089, 0.7079], ["La", 0.6617, 0.8144, 0.9007], ["O", 0.0548, 0.0113, 0.602], ["O", 0.2781, 0.6991, 0.6459], ["O", 0.2104, 0.0676, 0.7423], ["O", 0.1434, 0.7505, 0.5772], ["O", 0.5501, 0.6294, 0.885], ["O", 0.1952, 0.1526, 0.6475], ["O", 0.9066, 0.7682, 0.7501], ["La", 0.9504, 0.6705, 0.8627], ["O", 0.948, 0.6713, 0.5405], ["Si", 0.1331, 0.1404, 0.5995], ["Si", 0.0334, 0.6935, 0.7434], ["La", 0.3157, 0.5188, 0.5155], ["O", 0.6716, 0.4116, 0.8827], ["O", 0.1469, 0.6149, 0.4491], ["La", 0.4759, 0.0421, 0.8376], ["O", 0.7018, 0.0152, 0.9631], ["O", 0.1552, 0.615, 0.8826], ["O", 0.2166, 0.2695, 0.4808], ["O", 0.3354, 0.4244, 0.671], ["O", 0.5262, 0.9398, 0.7615], ["O", 0.7246, 0.5162, 0.7317], ["O", 0.0052, 0.5852, 0.6192], ["La", 0.1268, 0.9489, 0.6739], ["Si", 0.8289, 0.8419, 0.7116], ["O", 0.044, 0.5994, 0.7877], ["Si", 0.2407, 0.2757, 0.8481], ["Si", 0.1758, 0.6424, 0.933], ["O", 0.3779, 0.6825, 0.5637], ["O", 0.1473, 0.3109, 0.887], ["O", 0.5578, 0.9613, 0.5574], ["O", 0.914, 0.8948, 0.8685]]}, "structure_after_r2scan": {"lattice_angstrom": [[10.88, 0.0, 0.0], [0.0, 10.88, 0.0], [0.0, 0.0, 31.2]], "sites_fractional": [["Si", 0.9694, 0.9877, 0.4418], ["Si", 0.2689, 0.2879, 0.4327], ["Si", 0.0241, 0.52, 0.4329], ["Si", 0.2357, 0.7248, 0.4338], ["Si", 0.5155, 0.0359, 0.4355], ["Si", 0.73, 0.2349, 0.4396], ["Si", 0.4805, 0.4982, 0.4317], ["Si", 0.766, 0.7805, 0.4342], ["Si", 0.1229, 0.3796, 0.3883], ["Si", 0.3747, 0.1373, 0.3922], ["Si", 0.1233, 0.8827, 0.3991], ["Si", 0.3733, 0.6308, 0.3866], ["Si", 0.6281, 0.3797, 0.3946], ["Si", 0.8703, 0.1273, 0.3947], ["Si", 0.6225, 0.8869, 0.3927], ["Si", 0.8763, 0.6333, 0.3933], ["Si", 0.997, 0.2475, 0.3489], ["Si", 0.2495, 0.0018, 0.3513], ["Si", 0.0051, 0.7572, 0.3501], ["Si", 0.2508, 0.501, 0.3456], ["Si", 0.5036, 0.2559, 0.3485], ["Si", 0.7516, 0.0033, 0.3483], ["Si", 0.5043, 0.7563, 0.3479], ["Si", 0.7527, 0.5029, 0.3499], ["Si", 0.125, 0.125, 0.3051], ["Si", 0.375, 0.375, 0.3051], ["Si", 0.125, 0.625, 0.3051], ["Si", 0.375, 0.875, 0.3051], ["Si", 0.625, 0.125, 0.3051], ["Si", 0.875, 0.375, 0.3051], ["Si", 0.625, 0.625, 0.3051], ["Si", 0.875, 0.875, 0.3051], ["Si", 0.0, 0.0, 0.2615], ["Si", 0.25, 0.25, 0.2615], ["Si", 0.0, 0.5, 0.2615], ["Si", 0.25, 0.75, 0.2615], ["Si", 0.5, 0.0, 0.2615], ["Si", 0.75, 0.25, 0.2615], ["Si", 0.5, 0.5, 0.2615], ["Si", 0.75, 0.75, 0.2615], ["Si", 0.125, 0.375, 0.2179], ["Si", 0.375, 0.125, 0.2179], ["Si", 0.125, 0.875, 0.2179], ["Si", 0.375, 0.625, 0.2179], ["Si", 0.625, 0.375, 0.2179], ["Si", 0.875, 0.125, 0.2179], ["Si", 0.625, 0.875, 0.2179], ["Si", 0.875, 0.625, 0.2179], ["Si", 0.0, 0.25, 0.1744], ["Si", 0.25, 0.0, 0.1744], ["Si", 0.0, 0.75, 0.1744], ["Si", 0.25, 0.5, 0.1744], ["Si", 0.5, 0.25, 0.1744], ["Si", 0.75, 0.0, 0.1744], ["Si", 0.5, 0.75, 0.1744], ["Si", 0.75, 0.5, 0.1744], ["Si", 0.125, 0.125, 0.1308], ["Si", 0.375, 0.375, 0.1308], ["Si", 0.125, 0.625, 0.1308], ["Si", 0.375, 0.875, 0.1308], ["Si", 0.625, 0.125, 0.1308], ["Si", 0.875, 0.375, 0.1308], ["Si", 0.625, 0.625, 0.1308], ["Si", 0.875, 0.875, 0.1308], ["Si", 0.0059, 0.9924, 0.0871], ["Si", 0.2517, 0.246, 0.0886], ["Si", 0.0016, 0.4995, 0.0841], ["Si", 0.2485, 0.7512, 0.0871], ["Si", 0.5026, 0.9979, 0.0875], ["Si", 0.7508, 0.2473, 0.0859], ["Si", 0.5008, 0.4962, 0.0874], ["Si", 0.7591, 0.7423, 0.0883], ["Si", 0.1249, 0.3631, 0.0432], ["Si", 0.3689, 0.1148, 0.0448], ["Si", 0.107, 0.8484, 0.0426], ["Si", 0.3704, 0.6184, 0.0443], ["Si", 0.6157, 0.363, 0.0425], ["Si", 0.8774, 0.1183, 0.0435], ["Si", 0.6307, 0.8646, 0.048], ["Si", 0.8759, 0.6249, 0.0381], ["Si", 0.0304, 0.2088, 0.0004], ["Si", 0.2231, 0.996, 0.0076], ["Si", 0.9085, 0.7366, 0.9724], ["Si", 0.2703, 0.4667, 0.0023], ["Si", 0.4663, 0.2572, 0.0004], ["Si", 0.7722, 0.9674, 0.0047], ["Si", 0.525, 0.7205, 0.0066], ["Si", 0.721, 0.512, 0.0039], ["O", 0.6185, 0.0622, 0.8891], ["Si", 0.9839, 0.2579, 0.9013], ["O", 0.9648, 0.3059, 0.6862], ["Si", 0.027, 0.6191, 0.5691], ["Si", 0.59, 0.0354, 0.7462], ["La", 0.8866, 0.8816, 0.5498], ["La", 0.6474, 0.1694, 0.6454], ["O", 0.1025, 0.7715, 0.7285], ["O", 0.9799, 0.5644, 0.7103], ["O", 0.8701, 0.8764, 0.4545], ["Si", 0.2649, 0.4161, 0.7688], ["O", 0.7421, 0.2392, 0.7129], ["O", 0.5297, 0.8836, 0.6325], ["O", 0.6929, 0.7345, 0.6888], ["O", 0.3566, 0.3094, 0.7541], ["La", 0.0761, 0.4187, 0.6385], ["La", 0.5022, 0.7889, 0.5091], ["Si", 0.9978, 0.4714, 0.7516], ["O", 0.3663, 0.7753, 0.803], ["O", 0.1302, 0.1026, 0.9886], ["O", 0.7822, 0.4556, 0.9596], ["O", 0.0174, 0.9945, 0.8082], ["O", 0.5154, 0.1856, 0.9568], ["Si", 0.8821, 0.2622, 0.7252], ["O", 0.446, 0.9843, 0.4774], ["O", 0.1907, 0.1419, 0.5585], ["O", 0.3241, 0.9312, 0.6796], ["O", 0.4866, 0.7955, 0.9621], ["O", 0.2964, 0.8953, 0.5978], ["O", 0.8832, 0.3647, 0.8895], ["Si", 0.5358, 0.3908, 0.5702], ["O", 0.3142, 0.1825, 0.8539], ["O", 0.4225, 0.8943, 0.8923], ["La", 0.3391, 0.6037, 0.8434], ["La", 0.0172, 0.2575, 0.5103], ["O", 0.1171, 0.2055, 0.8035], ["O", 0.9748, 0.4551, 0.4761], ["O", 0.0417, 0.7139, 0.9468], ["O", 0.9901, 0.0449, 0.4896], ["O", 0.5149, 0.5614, 0.4772], ["O", 0.371, 0.3661, 0.9839], ["Si", 0.3938, 0.9505, 0.6337], ["Si", 0.5034, 0.8095, 0.7877], ["O", 0.7043, 0.9474, 0.7326], ["La", 0.3966, 0.1388, 0.5419], ["O", 0.0022, 0.2519, 0.5874], ["O", 0.5289, 0.4761, 0.8199], ["O", 0.368, 0.3998, 0.4445], ["Si", 0.941, 0.0015, 0.8513], ["Si", 0.4391, 0.452, 0.6591], ["La", 0.7642, 0.5255, 0.4995], ["O", 0.2907, 0.945, 0.9635], ["O", 0.7409, 0.2278, 0.9352], ["O", 0.9884, 0.2526, 0.9522], ["O", 0.3091, 0.7405, 0.4783], ["O", 0.8829, 0.8925, 0.6772], ["O", 0.9428, 0.124, 0.8786], ["O", 0.5726, 0.2518, 0.5838], ["O", 0.4131, 0.0967, 0.6254], ["Si", 0.0639, 0.1007, 0.7718], ["Si", 0.2573, 0.7483, 0.594], ["O", 0.5343, 0.714, 0.749], ["O", 0.7286, 0.0079, 0.602], ["Si", 0.757, 0.3676, 0.9194], ["O", 0.8915, 0.3743, 0.7625], ["O", 0.818, 0.705, 0.9314], ["O", 0.6861, 0.8006, 0.5649], ["Si", 0.6203, 0.9123, 0.5903], ["O", 0.7936, 0.2909, 0.4819], ["La", 0.3136, 0.7208, 0.713], ["Si", 0.6094, 0.5263, 0.8596], ["Si", 0.3655, 0.8467, 0.9361], ["La", 0.5851, 0.3432, 0.7555], ["O", 0.1125, 0.501, 0.5551], ["O", 0.6079, 0.1295, 0.7859], ["O", 0.485, 0.5832, 0.6843], ["O", 0.4187, 0.3666, 0.5383], ["O", 0.1985, 0.5243, 0.9604], ["O", 0.6213, 0.1345, 0.4527], ["Si", 0.636, 0.1229, 0.9353], ["Si", 0.6084, 0.6316, 0.7124], ["O", 0.8791, 0.882, 0.9821], ["O", 0.9351, 0.1416, 0.7506], ["O", 0.7017, 0.728, 0.4772], ["O", 0.2422, 0.3999, 0.8216], ["O", 0.7365, 0.6001, 0.8506], ["O", 0.4813, 0.4709, 0.6103], ["La", 0.32, 0.1798, 0.6918], ["O", 0.1292, 0.4034, 0.7468], ["O", 0.3092, 0.5554, 0.7651], ["O", 0.5118, 0.3364, 0.68], ["O", 0.598, 0.8375, 0.8254], ["O", 0.6197, 0.6162, 0.9877], ["O", 0.2801, 0.728, 0.9255], ["O", 0.6516, 0.4645, 0.552], ["O", 0.5285, 0.105, 0.7063], ["La", 0.643, 0.8111, 0.8977], ["O", 0.0157, 0.0007, 0.5965], ["O", 0.2419, 0.702, 0.6432], ["O", 0.1574, 0.0558, 0.736], ["O", 0.1177, 0.7442, 0.5719], ["O", 0.5209, 0.625, 0.8844], ["O", 0.1497, 0.141, 0.6447], ["O", 0.8612, 0.7656, 0.748], ["La", 0.926, 0.6516, 0.8664], ["O", 0.9188, 0.6659, 0.537], ["Si", 0.0904, 0.132, 0.5965], ["Si", 0.9866, 0.6899, 0.7411], ["La", 0.2914, 0.5244, 0.5134], ["O", 0.6424, 0.4085, 0.8907], ["O", 0.1375, 0.6126, 0.4484], ["La", 0.4641, 0.0495, 0.8402], ["O", 0.6864, 0.0075, 0.9633], ["O", 0.1341, 0.5977, 0.8819], ["O", 0.2145, 0.2576, 0.4799], ["O", 0.2939, 0.4211, 0.6647], ["O", 0.4793, 0.9435, 0.7642], ["O", 0.677, 0.5177, 0.7316], ["O", 0.9762, 0.5851, 0.6158], ["La", 0.0848, 0.9344, 0.6686], ["Si", 0.7841, 0.8387, 0.7096], ["O", 0.0018, 0.5951, 0.785], ["Si", 0.2015, 0.265, 0.841], ["Si", 0.1622, 0.6391, 0.9309], ["O", 0.3541, 0.6803, 0.5627], ["O", 0.1134, 0.2957, 0.8814], ["O", 0.521, 0.9654, 0.556], ["O", 0.8798, 0.8805, 0.8666]]}, "definitions": "The barrier for holes is the channel's valence edge less the insulator's, and that for electrons is the insulator's conduction edge less the channel's. By our own rule, the glass's valence edge passes over one filled level for every 20 anions, which in oxides usually puts it 0.2 to 0.7 eV under the highest, and with nitrogen can put it further. Its conduction edge passes over up to as many empty levels that are spread over fewer than ten atoms.", "run_times": ["r²SCAN and HSE06 on the channel's crystal in our DFT code (8 atoms): 26 s on 16 vCPUs (Intel Xeon).", "melt, quench and vibrations of the glass with PET-MAD, 6 runs (112 atoms): 1,949 to 2,708 s each on 4 vCPUs (AMD EPYC).", "r²SCAN relaxation of the glass in our DFT code, 6 runs (112 atoms): 209 to 543 s each on 16 vCPUs (AMD EPYC).", "levels of the glass in our DFT code, once with HSE06 and twice with dielectric-dependent PBE0, 6 runs (112 atoms): 307 to 638 s each on 16 vCPUs (AMD EPYC).", "melt and quench of the insulator on the channel with PET-MAD, 10 runs (216 atoms): 477 to 1,360 s each on 16 vCPUs (AMD EPYC, Intel Xeon).", "r²SCAN relaxation of the stack in our DFT code, 10 runs (216 atoms): 111 to 256 s each on 16 vCPUs (AMD EPYC, Intel Xeon)."]}